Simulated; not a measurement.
{"formula": "Ca2Mg3Au2Al", "space_group": "Cm", "property": "plasma frequency and Fermi velocity", "method": {"name": "r²SCAN", "program": "The DFT code and BoltzTraP2 26.3.1", "known_error": "In our tests on 28 metals, its plasma frequencies missed the measured ones by 13% in the median and were mostly too high, most of all in the magnets Fe and FeSn, at 1.7 and 2.6 times the measured."}, "notes": ["BoltzTraP2 interpolated the bands from 2360 irreducible k-points. The sums over the Fermi surface are at 300 K, without spin–orbit coupling. The plasma frequency is Drude's, unscreened. All electrons are taken to have one mean free path λ, which isn't calculated. Correlations that make electrons heavier are left out."], "structure": {"cell": {"a": 10.604, "b": 4.336, "c": 7.965, "beta": 91.15}, "sites": [["Ca", "2a", 0, 0, 0], ["Ca", "2a", 0.1185, 0, 0.5169], ["Mg", "2a", 0.403, 0, 0.3094], ["Mg", "2a", 0.4097, 0, 0.7013], ["Mg", "2a", 0.7122, 0, 0.196], ["Au", "2a", 0.2806, 0, 0.9929], ["Au", "2a", 0.829, 0, 0.5146], ["Al", "2a", 0.7147, 0, 0.8127]], "relaxed_in": "r²SCAN", "starting_structure": "a calculated one from the Open Quantum Materials Database"}, "values": {"plasma_frequency_eV": 4.34, "rms_fermi_velocity_1e5_m_per_s": 5.78, "resistivity_times_mean_free_path_1e-16_ohm_m2": 16.3, "lowest_plasma_frequency_eV": 3.48, "highest_plasma_frequency_eV": 5.17, "resistivity_times_mean_free_path_along_best_axis_1e-16_ohm_m2": 11.6, "resistivity_times_mean_free_path_along_worst_axis_1e-16_ohm_m2": 24.0}, "ground_state": {"method": "r²SCAN", "program": "dft", "energy_above_hull_meV_per_atom": 17, "magnetic_order": "none"}, "notes_on_the_results": {"notes": ["The plasma frequency is 5.17 eV along b, 4.19 at 7° from c and 3.48 at 7° from the normal to the bc plane, with a root mean square of 4.34. On their own k-mesh, these sums have 0.49 states per eV and atom at the Fermi level.", "The resistivity times λ is 11.6 × 10⁻¹⁶ Ω m² along b, 17.7 at 10° from c and 24.0 at 10° from the normal to the bc plane, with a harmonic mean of 16.3."]}, "run_times": {"this_property": ["r²SCAN single point with band energies, 8 runs (8 atoms, 240 k-points): from 15 s (bands at 124 k-points) to 30 s (bands at 1,180 k-points) on 16 vCPUs (AMD EPYC), summing to 2.9 min.", "BoltzTraP2, band interpolation and Boltzmann transport, 4 runs (8 atoms): from 5 s (5 bands, 124 irreducible k-points) to 20 s (6 bands, 2,360 irreducible k-points) on 4 vCPUs (AMD EPYC), summing to 38 s.", "Together these used 49 vCPU-minutes."]}}